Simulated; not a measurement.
{"formula": "CrSb2", "space_group": "Pnnm", "property": "relaxed structure and ground state", "method": {"name": "PBE", "program": "VASP 6.6.1", "in_general": "The crystal is relaxed with density functional theory in VASP, a plane-wave PAW code, using PBE, a GGA functional, with spin. DFT starts from a learned potential's guess (PET-MAD or PET-OMat) where that lies near the starting structure, and from the starting structure too where the guess goes far. A few collinear magnetic orders are tried wherever a moment survives, and the relaxation keeps the starting symmetry unless such an order lowers it. All this is at 0 K, for perfectly ordered crystals, without zero-point energy, spin–orbit coupling, a Hubbard U or long-range dispersion forces. VASP gives the energies, forces and stresses, and our own optimiser moves the atoms and the cell, with the stress corrected for the finite cutoff."}, "values": {"volume_Å3_per_atom": 23.05, "density_g_per_cm3": 7.1, "formation_energy_eV_per_atom": 0.057, "band_gap_eV": 0.0, "magnetic_order": "antiferromagnetic", "net_spin_moment_μB_per_formula_unit": 0.0, "largest_atomic_spin_moment_μB": 2.59}, "structure": {"cell": {"a": 6.04, "b": 6.907, "c": 3.315}, "sites": [["Cr", "2a", 0, 0, 0], ["Sb", "4g", 0.182, 0.3627, 0]], "relaxed_in": "PBE", "starting_structure": "a measured one from the Crystallography Open Database", "before_relaxation": {"space_group": "Pnnm", "cell": {"a": 6.027, "b": 6.874, "c": 3.272}, "sites": [["Cr", "2a", 0, 0, 0], ["Sb", "4g", 0.1764, 0.3638, 0]]}}, "measured": ["Measured at an unlisted temperature: a = 6.027 Å, b = 6.874 Å and c = 3.272 Å (Acta Chemica Scandinavica A 33, 469, 1979; COD 9012573). The relaxed volume is 2.0% larger. In the measured cell, the relaxed fractional coordinates put every atom within 0.04 Å of its measured place."], "notes_on_the_results": {"notes": ["Relaxed CrSb₂: space group Pnnm, 6 atoms in the primitive cell, 23.05 Å³ per atom, 7.10 g/cm³", "Neighbours: Cr has 6 Sb (4 at 2.71 and 2 at 2.74 Å) and 2 Cr at 3.31 Å. Sb has 3 Cr (2 at 2.71 and 1 at 2.74 Å) and 1 Sb at 2.90 Å.", "Formation energy: 0.057 eV per atom, from antiferromagnetic bcc Cr (space group Im-3m) and rhombohedral Sb (space group R-3m).", "Magnetism: antiferromagnetic, with no net moment. Spins are opposed in all of the Cr–Cr pairs at 3.31 Å. The spins form alternating (011) layers, 3.0 Å apart. The moments within atomic spheres, whose radii are about 0.4 of each atom's shortest bond and so grow with it, are Cr ±2.59, Sb ±0.04 μB.", "This is the lowest state found from 20 collinear starts. On one structure close to the final one, rougher runs with fewer k-points give the states these energies in meV per Cr, by the share of Cr–Cr pairs that are opposed: this order (all at 3.31 Å, half at 4.88 Å, none at 6.04 Å and all at 6.91 Å), −192; all at 3.31 Å, half at 4.88 Å, all at 6.04 Å and none at 6.91 Å, −186; all at 3.31 Å, half at 4.88 Å, none at 6.04 Å and none at 6.91 Å, −186; half at 3.31 Å, 3/4 at 4.88 Å, half at 6.04 Å and none at 6.91 Å, −89; parallel, 0. With each relaxed and with the full k-points, this state lies 155 meV per Cr below parallel spins. The list leaves out further states, from +19.7 up.", "This order strains the crystal by up to 0.6% and shifts atoms by up to 0.01 Å, which is averaged out in the structure above.", "Band gap (PBE): none, or under 0.05 eV, as the valence and conduction bands touch or nearly do. They are at most 0.03 eV apart, and the search goes no further. The density of states at the Fermi level, averaged over about 0.1 eV, is 0.09 per eV per atom."]}, "run_times": {"this_calculation": ["VASP, PBE single point, 29 runs: from 21 s (6 atoms, 168 k-points, light settings) to 8.3 min (12 atoms, 192 k-points, spin-polarised) on 16 vCPUs, summing to 81 min.", "VASP, PBE single point, 6 runs (24 atoms, spin-polarised): from 9.2 min (48 k-points, light settings) to 38 min (96 k-points) on 32 vCPUs, summing to 1.7 h.", "The learned potential PET-OMat, finite-difference Hessian to precondition DFT's relaxation, 5 runs: from 8 s (12 atoms) to 10 s (24 atoms) on 4 vCPUs (Intel Xeon), summing to 45 s.", "VASP, PBE relaxation, 3 runs (spin-polarised): from 4.2 min (6 atoms, 144 k-points, 4 steps) to 22 min (12 atoms, 96 k-points, 5 steps) on 16 vCPUs, summing to 46 min.", "VASP, PBE relaxation, 2 runs (24 atoms, spin-polarised): 19 min (20 k-points, 5 steps) and 48 min (48 k-points, 4 steps) on 32 vCPUs (AMD EPYC).", "VASP, PBE single point with band energies (12 atoms, 192 k-points, bands at 229 k-points, spin-polarised): 72 min on 16 vCPUs (AMD EPYC).", "Together these used 143 vCPU-hours."]}}